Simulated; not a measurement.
{"formula": "Ca4PtCu3", "space_group": "Pmm2", "property": "electric field gradients and quadrupole couplings", "method": {"name": "r²SCAN", "program": "dft", "known_error": "These runs use's own PAW data, which differ from the ground state's."}, "notes": ["The gradients are for atoms at rest. Vzz is the tensor's principal value of largest size. A coupling is the size of eQVzz/h, for the isotope's tabulated quadrupole moment Q (Stone, IAEA, INDC(NDS)-0833, 2021). A site's number counts its element's sites in the structure's order.", "Spin–orbit coupling is left out, which can move the gradients at and beside Pt. In our tests it moved some heavy elements' by next to nothing, and Bi's in Bi₂Se₃ by over half.", "We haven't compared a gradient at Pt with measurement, so the known error doesn't cover it."], "caution": "Some of these results are doubtful; see the notes after them.", "values": {"sites": {"Ca1": {"Vzz_1e21_V_per_m2": 1.13, "asymmetry": 0.67, "isotope": "43Ca", "quadrupole_coupling_size_MHz": 1.12, "highest_NQR_line_MHz": 0.228}, "Ca2": {"Vzz_1e21_V_per_m2": -0.73, "asymmetry": 0.83, "isotope": "43Ca", "quadrupole_coupling_size_MHz": 0.72, "highest_NQR_line_MHz": 0.143}, "Ca3": {"Vzz_1e21_V_per_m2": -1.4, "asymmetry": 0.22, "isotope": "43Ca", "quadrupole_coupling_size_MHz": 1.38, "highest_NQR_line_MHz": 0.295}, "Ca4": {"Vzz_1e21_V_per_m2": 1.95, "asymmetry": 0.74, "isotope": "43Ca", "quadrupole_coupling_size_MHz": 1.92, "highest_NQR_line_MHz": 0.388}, "Pt": {"Vzz_1e21_V_per_m2": 13.8, "asymmetry": 0.72, "Vzz_axis": "along a"}, "Cu1": {"Vzz_1e21_V_per_m2": 4.3, "asymmetry": 0.86, "isotope": "63Cu", "quadrupole_coupling_size_MHz": 22.9, "highest_NQR_line_MHz": 12.8}, "Cu2": {"Vzz_1e21_V_per_m2": 2.85, "asymmetry": 0.98, "isotope": "63Cu", "quadrupole_coupling_size_MHz": 15.1, "highest_NQR_line_MHz": 8.7}, "Cu3": {"Vzz_1e21_V_per_m2": -3.37, "asymmetry": 0.56, "isotope": "63Cu", "quadrupole_coupling_size_MHz": 17.9, "highest_NQR_line_MHz": 9.43}}}, "structure": {"cell": {"a": 4.134, "b": 4.241, "c": 10.674}, "sites": [["Ca", "1a", 0, 0, 0], ["Ca", "1b", 0, 0.5, 0.2907], ["Ca", "1c", 0.5, 0, 0.5139], ["Ca", "1d", 0.5, 0.5, 0.7899], ["Pt", "1a", 0, 0, 0.7165], ["Cu", "1b", 0, 0.5, 0.5847], ["Cu", "1c", 0.5, 0, 0.2037], ["Cu", "1d", 0.5, 0.5, 0.0922]], "relaxed_in": "r²SCAN", "starting_structure": "a calculated one from the Alexandria database"}, "ground_state": {"method": "r²SCAN", "program": "dft", "energy_above_hull_meV_per_atom": 23, "magnetic_order": "none"}, "notes_on_the_results": {"notes": ["By Löwdin's projections in the DFT code, Pt's d orbitals hold 9.26 electrons, and dxy + dx²−y² − (dxz + dyz)/2 − dz² is −0.03, with z along the axis of Vzz. These counts move charge from anions to cations, so they compare only between sites with like neighbours, and to about 0.03 electron. A positive imbalance makes Vzz more positive, but uneven p orbitals, which aren't counted, often outweigh it.", "The gradient at Pt is what is left of large parts that cancel.", "At Ca1, Ca2, Ca3, Ca4, Cu1, Cu2 and Cu3, a coarser mesh of k-points may change the gradient by up to a quarter, or by 0.04 × 10²¹ V/m² where it is small.", "Where the asymmetry is near 1, Vzz's sign and axis say little."]}, "run_times": {"this_property": ["r²SCAN single point with electric field gradients (8 atoms, 2,160 k-points): 4.0 min on 4 vCPUs (Intel Xeon).", "r²SCAN single point with electric field gradients on a coarser k-mesh as a check (8 atoms, 968 k-points): 2.7 min on 4 vCPUs (Intel Xeon).", "r²SCAN single point (8 atoms, 486 k-points): 71 s on 4 vCPUs (AMD EPYC).", "Together these used 32 vCPU-minutes."]}}